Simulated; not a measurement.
{"formula": "Ga4SnSb2Te", "space_group": "I-42m", "property": "spin–orbit splittings at the band edges", "method": {"name": "r²SCAN with spin–orbit coupling", "program": "dft", "known_error": "In our tests on 11 semiconductors with no atom heavier than tellurium, r²SCAN's split-off energies were typically 5% under the measured ones (in Carrier and Wei, arXiv:cond-mat/0403409), while its gaps are usually too narrow, and its spin splittings have had only one test against measurement (Sakano et al., arXiv:1205.3005)."}, "notes": ["The bands, and so the gap, were made self-consistent with spin–orbit coupling, with no atom moved.", "The remaining notes are on the crystal's structure and ground state.", "The ground state's two gaps alone don't show whether spin–orbit coupling has inverted the bands.", "Without spin–orbit coupling, a narrow gap in r²SCAN+rVV10 of a compound of Sb, Te, Hg or Tl can be too wide as well as too narrow.", "With spin–orbit coupling a gap in r²SCAN+rVV10 is usually too narrow, unless the bands are inverted, so it needn't be nearer the real one than the gap without."], "caution": "Some of these results are doubtful; see the notes after them.", "values": {"r²SCAN_gap_without_the_coupling_eV": 0.46, "r²SCAN_gap_with_the_coupling_eV": 0.26, "valence_top_at": "Γ", "conduction_bottom_at": "Γ", "valence_split_off_energy_eV": 0.67, "valence_spin_splitting_meV": 0, "conduction_spin_splitting_meV": 0, "conduction_spin_splitting_coefficient_α_eV_Å": 0.1}, "structure": {"cell": {"a": 6.132, "c": 12.322}, "sites": [["Ga", "8i", 0.2407, 0.2407, 0.1266], ["Sn", "2a", 0, 0, 0], ["Sb", "4d", 0, 0.5, 0.25], ["Te", "2b", 0, 0, 0.5]], "relaxed_in": "r²SCAN+rVV10", "starting_structure": "a calculated one from the Alexandria database"}, "ground_state": {"method": "r²SCAN+rVV10", "program": "dft", "energy_above_hull_meV_per_atom": 21, "magnetic_order": "none"}, "notes_on_the_results": {"notes": ["In so narrow a gap the coupling may have inverted the bands, which this calculation doesn't check.", "r²SCAN's gap with the coupling, 0.26 eV, is well under HSE06's with spin–orbit coupling, 0.56, which can make the spin splittings many times too large.", "Without the coupling, the valence edge at Γ has three levels within 18 meV. With it, the second pair of levels there lies 1.2 meV lower than the first, and the third 667 meV lower. That fits one threefold level which the crystal field has split, with a split-off energy of 666 meV, though the levels' orbitals weren't examined.", "Without the coupling, the conduction edge isn't a threefold level that lies clear of the other bands, so it gets no split-off energy.", "Spins at the valence edge: the band's two branches lie within 1 meV of each other. At Γ the level is fourfold, or nearly, so no one Rashba coefficient describes it. In the directions that were tried, a step of 0.004 Å⁻¹ parts the two levels nearest the gap as an α of up to 0.16 eV Å would, which doesn't count.", "Spins at the conduction edge: the band's two branches lie within 1 meV of each other. Near Γ they part by 2αk, with a linear coefficient α of 0.10 eV Å across [0 0 1] and next to nothing along it. The spins turn the opposite way to k as k goes round the point, in Dresselhaus's pattern. Their component along any one axis makes up at most 50% of their squared length, with each direction of k weighted by its splitting squared."]}, "run_times": {"this_property": ["r²SCAN single point, 2 runs (8 atoms): 5 s (36 k-points) and 14 s (200 k-points) on 4 vCPUs (AMD EPYC).", "r²SCAN single point with band energies, 2 runs (8 atoms, 5×5×5 k-mesh): 14 s (bands at 10 k-points) and 28 s (bands at 61 k-points) on 4 vCPUs (AMD EPYC).", "r²SCAN+SOC single point with band energies (8 atoms, 75 k-points, with a search for the band edges): 2.3 min on 16 vCPUs (Intel Xeon).", "Together these used 41 vCPU-minutes."]}}